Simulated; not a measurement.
{"formula": "LuNiSb", "space_group": "F-43m", "property": "quasiparticle band gap", "method": {"name": "G₀W₀ from r²SCAN with the DFT code's correction for the incomplete basis and the self-energy's off-diagonal terms, without phonons or spin–orbit coupling, but for the values that name the coupling", "program": "The DFT code, with the basis correction and the off-diagonal terms from", "known_error": "In our tests on 9 compounds of Fe, Co or Ni, G₀W₀ from r²SCAN with the basis correction and the self-energy's diagonal alone missed 9 measured band gaps by 0.3 eV on average (by 35% in the median) and by 0.4 at worst, and was too wide in 8 and too narrow in 1. Spin–orbit coupling was included in 7 of those tests. This record also has the off-diagonal terms, which usually narrow the gaps of Lu's oxides. With them, we have no test against measurement on like compounds."}, "notes": ["If the gap lies between d levels of Ni, it is among the least sure in GW, and can change by over 0.5 eV with the functional that GW starts from.", "For the gap with spin–orbit coupling, each band edge is moved as the coupling moves it in r²SCAN.", "Coordinates of k are in the reciprocal axes of the conventional cell."], "values": {"band_gap_eV": 0.47, "gap_type": "indirect", "valence_top_at": "Γ", "conduction_bottom_at": "X", "least_direct_gap_eV": 1.41, "least_direct_gap_at": "near k = (0.14, 0.05, 0)", "numerical_error_eV": 0.25, "quasiparticle_weight_at_valence_top": 0.77, "quasiparticle_weight_at_conduction_bottom": 0.72, "gap_between_the_same_states_in_r²SCAN_eV": 0.31, "gap_between_the_same_states_with_bare_exchange_eV": null, "band_gap_with_spin_orbit_eV": 0.46, "least_direct_gap_with_spin_orbit_eV": 1.34}, "structure": {"cell": {"a": 6.225}, "sites": [["Lu", "4a", 0, 0, 0], ["Ni", "4c", 0.25, 0.25, 0.25], ["Sb", "4b", 0.5, 0.5, 0.5]], "relaxed_in": "r²SCAN", "starting_structure": "a measured one from the Crystallography Open Database"}, "ground_state": {"method": "r²SCAN", "program": "dft", "energy_above_hull_meV_per_atom": 0, "band_gap_eV": 0.31, "band_gap_with_spin_orbit_eV": 0.29, "magnetic_order": "none"}, "notes_on_the_results": {"notes": ["On 343 k-points, with the screening and the empty bands cut off at 100 eV, G₀W₀'s gap is an unconverged 0.87 eV between the two states that form the edges with the basis correction, but before the bands mix. Extrapolating the mesh, from 128 and 343 points, changes that by 0.00 eV. The DFT code's own correction for the incomplete basis, taken from two further runs on that finer mesh, one without it and one with it and with the program's own choice of bands and screening cutoff, changes it by −0.39 eV. The self-energy's off-diagonal terms, which let the bands mix, are from one more run on that mesh, and change the gap by 0.00 eV. An edge lies between the mesh's points, where the correction is interpolated. The numerical error is about ±0.25 eV, mostly from the basis. The basis's share of that error isn't measured for this crystal, but is taken as 40% of the correction, and at least 0.25 eV. That of the mixing isn't estimated, and is left out.", "An edge lies at a k-point that only the coarser mesh has, so the gap with bare exchange isn't given.", "Where r²SCAN mixes Lu's filled 4f levels into the valence top, the off-diagonal terms can undo part of that and raise the top, though no second code has checked by how much.", "The weights Z, the gaps between the same states and any remark on the bands' order are for the states before they mix.", "The compact d and f levels of Lu and Ni converge very slowly with the basis in GW, so where they form a band edge, the gap rests on the DFT code's correction for that basis, and may be off by a few tenths of an eV. Its accuracy isn't established for Lu, where the error may be larger.", "Spin–orbit coupling changes r²SCAN's gap by under 0.02 eV.", "The quasiparticle equation is linearised, but for the off-diagonal terms' effect, which is the difference between its roots with and without them. The weights Z are from the runs without the basis correction.", "The DFT code gives the quasiparticle levels and their correction for the basis, and our own scripts extrapolate them in k-points and interpolate them onto a denser mesh of k-points."]}, "run_times": {"this_property": ["G₀W₀@r²SCAN quasiparticle energies with their ground state, 2 runs (3 atoms, 166 bands, 100 eV screening cutoff): 23 s (128 k-points) and 76 s (7×7×7 k-mesh) on 4 vCPUs (Intel Xeon).", "r²SCAN single point with band energies, 2 runs (3 atoms, 7×7×7 k-mesh): 5 s (bands at 1 k-point) and 8 s (bands at 24 k-points) on 4 vCPUs (Intel Xeon).", "G₀W₀@r²SCAN quasiparticle energies without the basis correction, with their ground state (3 atoms, 7×7×7 k-mesh, 166 bands, 100 eV screening cutoff): 40 s on 4 vCPUs (Intel Xeon).", "G₀W₀@r²SCAN quasiparticle energies with the basis correction, with their ground state (3 atoms, 7×7×7 k-mesh, 127 bands, 100 eV screening cutoff): 43 s on 4 vCPUs (Intel Xeon).", "G₀W₀@r²SCAN quasiparticle energies with the basis correction and off-diagonal terms, with their ground state (3 atoms, 7×7×7 k-mesh, 127 bands, 100 eV screening cutoff): 71 s on 4 vCPUs (Intel Xeon).", "r²SCAN+SOC single point with band energies (3 atoms, 6×6×6 k-mesh, with a search for the band edges over many further k-points): 14 s on 4 vCPUs (Intel Xeon).", "Together these used 19 vCPU-minutes."]}}